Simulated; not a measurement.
{"formula": "C8H21NO4S", "space_group": "P-1", "property": "relaxed structure and formation energy", "method": {"name": "r²SCAN+rVV10", "program": "dft", "known_error": "On molecular and organic crystals with hydrogen in our tests, none with a Hubbard U, it put 14 formation energies 0.1 eV per atom below their measured enthalpies, and made volumes 5% too small, on average. Its competing phases and elements may have used any of our builds. Put on one zero, their energies agreed within 0.13 meV per atom in nine of ten, but about one magnetic run in fifty ended in another state."}, "notes": ["The hull is built from a list of measured and predicted phases of these elements, in the same method. Most of those were relaxed by a learned potential and then loosely by DFT, which in a few left the potential's cell as it was.", "The formation energy leaves out zero-point energy, which matters with so much hydrogen, and in our tests those of compounds rich in N–H bonds lay 0.06 to 0.19 eV per atom below their measured enthalpies.", "The cohesive energy is relative to free atoms, and not to free molecules.", "An organic compound can lie far above the hull and still keep, since its bonds change only over high barriers.", "The groups are judged by their atoms' distances, and leave out bonds to metals.", "A label such as C1 counts that element's sites, in the structure's order.", "The formation energy is relative to graphite, H₂ molecules, O₂ molecules, N₂ molecules and orthorhombic S₈.", "Our list of phases has no other structure of this formula, so none was compared.", "In a crystal of molecules, the gap in r²SCAN+rVV10 was typically 35 to 45% narrower than by G₀W₀ in our tests."], "values": {"formation_energy_eV_per_atom": -0.429, "energy_above_hull_meV_per_atom": 80, "cohesive_energy_eV_per_atom": 4.14, "band_gap_eV": 6.47, "gap_is_direct": false, "least_direct_gap_eV": 6.52, "density_g_per_cm3": 1.36, "volume_Å3_per_atom": 7.92, "magnetic_order": "none", "covalent_groups_of_non_metals_per_formula_unit": {"C8H20N": 1, "HSO4": 1}, "dimensions_of_bonding": 0, "is_polar": false, "nearest_neighbours_Å": {"H–O": 1.0, "H–N": 1.03, "C–H": 1.09, "O–S": 1.45}, "neighbours": {"C1, C2, C5 and C8": "3 H at 1.09 Å and 1 C at 1.52 to 1.53 Å", "C3 and C4": "1 H at 1.10 Å and 3 C at 1.52 to 1.53 Å", "C6 and C7": "2 H at 1.09 Å (110° apart), 1 N at 1.49 to 1.50 Å and 1 C at 1.52 Å (N–C–C 112 to 113°)", "H1, H2, H3, H5, H6, H7, H9, H10, H11, H12, H13, H14, H15, H16, H17, H18, H19 and H20": "1 C at 1.09 to 1.10 Å", "H4 and H8": "1 N at 1.03 Å, facing 1 O at 1.87 to 1.91 Å (N–H···O 154 to 161°)", "H21": "1 O at 1.00 Å, facing 1 O at 1.64 Å (O–H···O 173°)", "O1, O2 and O4": "1 S at 1.45 to 1.47 Å", "O3": "1 H at 1.00 Å and 1 S at 1.58 Å", "N": "2 H at 1.03 Å (107° apart) and 2 C at 1.49 and 1.50 Å (C–N–C 112°)", "S": "4 O at 1.45 to 1.58 Å"}, "lowest_mixture_of_other_formulas": [{"formula": "H2O", "space_group": "R-3", "share_of_atoms": 0.343, "formation_energy_eV_per_atom": -1.067, "structure_is_from": "the Materials Project"}, {"formula": "CH4", "space_group": "I-43m", "share_of_atoms": 0.321, "formation_energy_eV_per_atom": -0.258, "structure_is_from": "the Materials Project"}, {"formula": "C", "share_of_atoms": 0.164}, {"formula": "(NH4)2S", "space_group": "Fm-3m", "share_of_atoms": 0.118, "formation_energy_eV_per_atom": -0.377, "structure_is_from": "OQMD"}, {"formula": "(NH4)2S5", "space_group": "P2_1/c", "share_of_atoms": 0.054, "formation_energy_eV_per_atom": -0.3, "structure_is_from": "the Materials Project"}], "energy_above_that_mixture_meV_per_atom": 80}, "measured": ["Measured at 295 K: a = 8.128 Å, b = 8.400 Å, c = 9.856 Å, α = 65.46°, β = 89.74° and γ = 75.82° (Bednarchuk et al., Journal of Solid State Chemistry, 2018; COD 1561293). The relaxed volume is 6.0% smaller. In the measured cell, the relaxed fractional coordinates put every atom but H within 0.14 Å of its measured place, and every H within 0.30 Å. A measured place of H is often rough, above all where it was found with X-rays, which hardly see H and put it too near the atom that it is bonded to.", "Measured: volume 8.43 Å³/atom (295 K, diffraction)."], "structure": {"cell": {"a": 8.027, "b": 8.258, "c": 9.656, "alpha": 64.49, "beta": 89.7, "gamma": 75.19}, "sites": [["C", "2i", 0.0545, 0.2801, 0.1983], ["C", "2i", 0.168, 0.2377, 0.8273], ["C", "2i", 0.1699, 0.0627, 0.8095], ["C", "2i", 0.208, 0.3359, 0.2383], ["C", "2i", 0.2446, 0.8881, 0.9612], ["C", "2i", 0.275, 0.0496, 0.681], ["C", "2i", 0.2998, 0.1993, 0.3997], ["C", "2i", 0.341, 0.3392, 0.1242], ["H", "2i", -0.0038, 0.3738, 0.0796], ["H", "2i", 0.0478, 0.7164, 0.7273], ["H", "2i", 0.0367, 0.068, 0.7789], ["H", "2i", 0.0725, 0.1671, 0.505], ["H", "2i", 0.0988, 0.1383, 0.2086], ["H", "2i", 0.0925, 0.244, 0.92], ["H", "2i", 0.1119, 0.366, 0.7224], ["H", "2i", 0.1547, 0.3249, 0.5205], ["H", "2i", 0.163, 0.4751, 0.2339], ["H", "2i", 0.1666, 0.8914, 0.0535], ["H", "2i", 0.2493, 0.7602, 0.9513], ["H", "2i", 0.3001, 0.2353, 0.8572], ["H", "2i", 0.2834, 0.4373, 0.0059], ["H", "2i", 0.2937, 0.9147, 0.6797], ["H", "2i", 0.3414, 0.0576, 0.4102], ["H", "2i", 0.3763, 0.88, 0.998], ["H", "2i", 0.3879, 0.2011, 0.1273], ["H", "2i", 0.4012, 0.0724, 0.6933], ["H", "2i", 0.4116, 0.2387, 0.425], ["H", "2i", 0.4522, 0.3786, 0.1512], ["H", "2i", 0.4649, 0.4516, 0.6479], ["O", "2i", 0.1611, 0.8468, 0.484], ["O", "2i", 0.1752, 0.5664, 0.4543], ["O", "2i", 0.3777, 0.5649, 0.6451], ["O", "2i", 0.4011, 0.724, 0.3687], ["N", "2i", 0.187, 0.1939, 0.5242], ["S", "2i", 0.2722, 0.6812, 0.4778]], "relaxed_in": "r²SCAN+rVV10", "before_relaxation": {"source": "a measured one from the Crystallography Open Database", "space_group": "P-1", "cell": {"a": 8.128, "b": 8.4, "c": 9.856, "alpha": 65.46, "beta": 89.74, "gamma": 75.82}, "sites": [["C", "2i", 0.055, 0.2826, 0.2056], ["C", "2i", 0.1641, 0.238, 0.8262], ["C", "2i", 0.1696, 0.0659, 0.807], ["C", "2i", 0.2074, 0.3343, 0.2488], ["C", "2i", 0.2474, 0.8976, 0.9518], ["C", "2i", 0.2719, 0.0563, 0.679], ["C", "2i", 0.2957, 0.1989, 0.4048], ["C", "2i", 0.3392, 0.341, 0.1368], ["H", "2i", 0.0073, 0.3662, 0.1047], ["H", "2i", 0.03, 0.7126, 0.7272], ["H", "2i", 0.0524, 0.0662, 0.7837], ["H", "2i", 0.0889, 0.1718, 0.5094], ["H", "2i", 0.0917, 0.1618, 0.2121], ["H", "2i", 0.0984, 0.24, 0.9069], ["H", "2i", 0.1123, 0.3425, 0.7351], ["H", "2i", 0.1578, 0.3048, 0.5279], ["H", "2i", 0.1674, 0.4548, 0.2478], ["H", "2i", 0.181, 0.9008, 0.0319], ["H", "2i", 0.2478, 0.7906, 0.9384], ["H", "2i", 0.2782, 0.24, 0.8487], ["H", "2i", 0.2878, 0.4293, 0.0383], ["H", "2i", 0.2899, 0.9363, 0.6821], ["H", "2i", 0.3295, 0.0784, 0.4078], ["H", "2i", 0.3624, 0.8953, 0.9762], ["H", "2i", 0.3787, 0.2237, 0.1364], ["H", "2i", 0.383, 0.0738, 0.6937], ["H", "2i", 0.3984, 0.2295, 0.423], ["H", "2i", 0.4339, 0.3741, 0.1654], ["H", "2i", 0.4497, 0.4797, 0.6356], ["O", "2i", 0.1659, 0.8403, 0.4826], ["O", "2i", 0.1729, 0.5615, 0.4639], ["O", "2i", 0.382, 0.5708, 0.634], ["O", "2i", 0.3917, 0.7172, 0.365], ["N", "2i", 0.1852, 0.1957, 0.5276], ["S", "2i", 0.2719, 0.6747, 0.4819]]}}, "notes_on_the_results": {"notes": ["DFT reaches this structure both by itself and after a learned potential has taken the relaxation's first steps. No distortion of lower symmetry was looked for, except any that an order of spins or orbitals brings, so the crystal may be unstable against one.", "Its volume ends 6% smaller than in the measured structure from which it began. The calculation leaves out thermal and zero-point expansion.", "The strongest bonds, judged by their lengths, form separate C₈H₂₀N and HSO₄ groups, and the shortest contact between those is H–O at 1.64 Å. That joins two of one kind of part, and not parts of different kinds. Between atoms other than H it is O–O at 2.64 Å.", "No moments survive from a start with parallel spins.", "The band gap is indirect, from the zone-boundary point k = (0, 0.5, 0) to Γ. The least direct gap lies at Γ. Here k is in the reciprocal axes of the conventional cell."]}, "run_times": {"relaxation_and_ground_state": ["The learned potential PET-MAD, first guess at the structure, which DFT may not use (70 atoms): 29 s on 4 vCPUs (Intel Xeon).", "r²SCAN+rVV10 single point, 2 runs (70 atoms, 18 k-points, spin-polarised): 13 to 14 s each on 16 vCPUs (AMD EPYC).", "r²SCAN+rVV10 relaxation, 3 runs (70 atoms): from 20 s (12 k-points, 10 steps) to 27 s (80 k-points, 2 steps) on 16 vCPUs (AMD EPYC), summing to 73 s.", "r²SCAN+rVV10 single point with band energies, 2 runs (70 atoms, 18 k-points): 13 s (bands at 29 k-points) and 26 s (bands at 97 k-points) on 16 vCPUs (AMD EPYC).", "Together these used 39 vCPU-minutes."]}}